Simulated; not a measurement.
{"formula": "In6SnCl8", "space_group": "R-3", "property": "relaxed structure and formation energy", "method": {"name": "r²SCAN+rVV10", "program": "dft"}, "notes": ["The values with spin–orbit coupling rest on a further run, with no atom moved. All the others leave it out.", "The hull is built from a list of measured and predicted phases of these elements, in the same method. Most of those were relaxed by a learned potential and then loosely by DFT, which in a few left the potential's cell as it was.", "A label such as Cl1 counts that element's sites, in the structure's order.", "The formation energy is relative to fcc In, grey Sn and Cl₂ molecules.", "Our list of phases has no other structure of this formula, so none was compared.", "The gap of a halide in r²SCAN+rVV10 is typically 25 to 35% too narrow, by our tests."], "structure": {"cell": {"a": 9.559, "c": 17.748}, "sites": [["In", "18f", 0.0558, 0.3123, 0.2479], ["Sn", "3a", 0, 0, 0], ["Cl", "6c", 0, 0, 0.276], ["Cl", "18f", 0.0262, 0.7723, 0.9108]], "relaxed_in": "r²SCAN+rVV10", "before_relaxation": {"source": "a calculated one from the Alexandria database", "space_group": "R-3", "cell": {"a": 9.938, "c": 18.146}, "sites": [["In", "18f", 0.0353, 0.2942, 0.2527], ["Sn", "3a", 0, 0, 0], ["Cl", "6c", 0, 0, 0.2977], ["Cl", "18f", 0.016, 0.7693, 0.9129]]}}, "values": {"formation_energy_eV_per_atom": -0.999, "energy_above_hull_meV_per_atom": 76, "cohesive_energy_eV_per_atom": 2.99, "band_gap_eV": 2.47, "gap_is_direct": true, "least_direct_gap_eV": 2.47, "density_g_per_cm3": 3.87, "volume_Å3_per_atom": 31.21, "magnetic_order": "none", "formation_energy_with_spin_orbit_eV_per_atom": -0.991, "band_gap_with_spin_orbit_eV": 2.44, "least_direct_gap_with_spin_orbit_eV": 2.44, "dimensions_of_bonding": 3, "is_polar": false, "nearest_neighbours_Å": {"In–Cl": 2.8, "Sn–Cl": 2.8}, "neighbours": {"In": "3 Cl (1 at 2.80, 1 at 2.93 and 1 at 3.01 Å) and 1 In at 3.61 Å [InCl₃, with angles of 75, 76 and 90°; 2 more Cl at 3.44 to 3.47 Å]", "Sn": "6 Cl at 2.80 Å [SnCl₆ octahedron]", "Cl1": "3 In at 2.80 Å", "Cl2": "1 Sn at 2.80 Å and 2 In at 2.93 and 3.01 Å"}, "lowest_mixture_of_other_formulas": [{"formula": "In7Cl9", "space_group": "Pa-3", "share_of_atoms": 0.889, "formation_energy_eV_per_atom": -1.137, "structure_is_from": "the Materials Project"}, {"formula": "Sn", "share_of_atoms": 0.067}, {"formula": "InCl3", "space_group": "C2/m", "share_of_atoms": 0.044, "formation_energy_eV_per_atom": -1.461, "structure_is_by_analogy": true}], "energy_above_that_mixture_meV_per_atom": 76}, "notes_on_the_results": {"notes": ["DFT reaches this structure both by itself and after a learned potential has taken the relaxation's first steps. No distortion of lower symmetry was looked for, except any that an order of spins or orbitals brings, so the crystal may be unstable against one.", "Through its 3 Cl, In shares an edge with 1 In, and corners with 2 In (In–Cl–In 117°) and 2 Sn. Through its 6 Cl, Sn shares corners with 12 In.", "No moments survive from a start with parallel spins.", "The band gap is direct, at the zone-boundary point k = (0.5, 0, 0.5). Here k is in the reciprocal axes of the conventional cell."], "on_the_method": {"known_error": "On compounds with a large volume per atom in our tests, it missed measured formation enthalpies by 0.06 eV per atom and volumes by 1.7% on average. Its competing phases and elements may have used any of our builds. Put on one zero, their energies agreed within 0.13 meV per atom in nine of ten, but about one magnetic run in fifty ended in another state."}}, "run_times": {"relaxation_and_ground_state": ["The learned potential PET-MAD, first guess at the structure, which DFT may not use (15 atoms): 16 s on 4 vCPUs (AMD EPYC).", "r²SCAN+rVV10 single point, 3 runs (15 atoms, 3×3×3 k-mesh): from 9 s to 17 s (spin-polarised) on 4 vCPUs (Intel Xeon), summing to 41 s.", "r²SCAN+rVV10 relaxation, 4 runs (15 atoms): from 7 s (3×3×3 k-mesh, 6 steps) to 11 s (3×3×3 k-mesh, 7 steps) on 16 vCPUs, summing to 36 s.", "r²SCAN+rVV10 single point with band energies, 2 runs (15 atoms, 3×3×3 k-mesh): 6 s (bands at 24 k-points) and 14 s (bands at 45 k-points) on 16 vCPUs (Intel Xeon).", "r²SCAN+rVV10+SOC single point with band energies (15 atoms, 3×3×3 k-mesh, bands at 8 k-points): 9 s on 16 vCPUs (Intel Xeon).", "Together these used 21 vCPU-minutes."]}}